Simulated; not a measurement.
{"formula": "YAu", "space_group": "Cmcm", "property": "electric field gradients and quadrupole couplings", "method": {"name": "r²SCAN", "program": "dft", "known_error": "These runs use's own PAW data, which differ from the ground state's."}, "notes": ["The gradients are for atoms at rest. Vzz is the tensor's principal value of largest size. A coupling is the size of eQVzz/h, for the isotope's tabulated quadrupole moment Q (Stone, IAEA, INDC(NDS)-0833, 2021).", "Spin–orbit coupling is left out, which can move the gradients at and beside Au. In our tests it moved some heavy elements' by next to nothing, and Bi's in Bi₂Se₃ by over half."], "caution": "Some of these results are doubtful; see the notes after them.", "structure": {"cell": {"a": 3.743, "b": 10.964, "c": 4.638}, "sites": [["Y", "4c", 0, 0.1383, 0.25], ["Au", "4c", 0, 0.4125, 0.25]], "relaxed_in": "r²SCAN", "starting_structure": "a calculated one from the Materials Project"}, "values": {"sites": {"Y": {"Vzz_1e21_V_per_m2": 1.2, "asymmetry": 0.7}, "Au": {"Vzz_1e21_V_per_m2": 21.4, "asymmetry": 0.08, "Vzz_axis": "along a", "isotope": "197Au", "quadrupole_coupling_size_MHz": 283, "highest_NQR_line_MHz": 141}}}, "ground_state": {"method": "r²SCAN", "program": "dft", "energy_above_hull_meV_per_atom": 0, "magnetic_order": "none"}, "notes_on_the_results": {"notes": ["By Löwdin's projections in the DFT code, Au's d orbitals hold 9.58 electrons, and dxy + dx²−y² − (dxz + dyz)/2 − dz² is −0.02, with z along the axis of Vzz. These counts move charge from anions to cations, so they compare only between sites with like neighbours, and to about 0.03 electron. A positive imbalance makes Vzz more positive, but uneven p orbitals, which aren't counted, often outweigh it.", "The gradient at Au is less sure than the known error says. Those of linear gold(I) were 11 to 38% too small, and those of square-planar gold(III) up to 1.9 mm/s off, most of all where the measured one is near zero.", "At Y, a coarser mesh of k-points may change the gradient by up to a quarter, or by 0.04 × 10²¹ V/m² where it is small."]}, "run_times": {"this_property": ["r²SCAN single point with electric field gradients (4 atoms, 10,890 k-points): 4.2 min on 4 vCPUs (Intel Xeon).", "r²SCAN single point with electric field gradients on a coarser k-mesh as a check (4 atoms, 4,320 k-points): 24 s on 4 vCPUs (AMD EPYC).", "r²SCAN single point (4 atoms, 2,160 k-points): 16 s on 4 vCPUs (AMD EPYC).", "Together these used 19 vCPU-minutes."]}}